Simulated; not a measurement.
{"property": "formation energy and charge levels of a defect in a 2D semiconductor or insulator", "host": "monolayer SnS₂ (1T)", "formula": "SnS2", "defect": "an adatom of H", "symbol": "H_ad", "series": ["Adatoms on monolayer SnS₂, with what is put in changing", "Monolayers with H as an adatom, with the host changing"], "method": "Plane-wave PAW DFT in our DFT code, on a free-standing monolayer that repeats only in its plane, with no symmetry and no vibrations. r²SCAN+rVV10 made 86 rough relaxations in a cell of 36 sites at one k-point, from different sites, remade bonds, random moves and net spins, and from the lowest neutral shapes among 120 relaxations in the learned potential PET-MAD and in another. r²SCAN+rVV10 relaxed the lowest few at each charge in the main cell of 108 sites at Γ, and HSE06, which has no dispersion here, relaxed the lowest few of those, and each charge's shape at the next. r²SCAN+rVV10 also tried HSE06's lowest. rev-vdW-DF2 relaxed only r²SCAN+rVV10's lowest, or failing that HSE06's. Each of these three functionals has its own lattice, which is held. Forces were brought under 0.025 eV/Å. The charges from −2 to +2 were tried. The screened hybrid is a single point on HSE06's structure. It is r²SCAN with a share of exact exchange that follows the sheet's calculated screening, from 13% at short range to 100% at long range. Spin–orbit coupling is only in the values that name it, which are single points with any moment along the normal. Each listed charge's lowest state in the main cell was tested by our DFT code's search for lower electronic states. A charged cell is corrected to a lone defect by our own form of the dielectric-slab correction (after Komsa and others, Phys. Rev. X 4, 031044), with r²SCAN+rVV10's static polarisabilities and the far atoms' potentials.", "lab_check_and_known_error": "This kind missed its lab check for levels, sites and ionisation energies, and passed it for the type of doping. The levels were measured by tunnelling in Mo and W dichalcogenides on substrates, while these sheets are free, and are themselves uncertain by 0.1 to 0.35 eV. With spin–orbit shifts added, HSE06's one-electron levels missed 21 measured depths by 0.30 eV on average (14% of the gap, against a mark of 10%), mostly by being shallower, and ordered 87% of clearly different pairs rightly. Its charge transition levels missed 12 by 0.29 eV (15%), the screened hybrid's by 0.27 (14%), and both ordered only 55% rightly. HSE06 had the measured type of doping in 24 of 26 cases, and the site, shape or spin in 10 of 14, some of them measured on thicker crystals, and two hosts' ionisation energies missed by 3% on average. Before doubtful measurements were set aside those were 25 of 29, 10 of 15 and, for three hosts, 6%. No formation energy was checked against a measurement. In r²SCAN+rVV10, and mostly in Mo and W dichalcogenides, a cell about twice as large moved formation energies and levels by 0.02 eV on average (under 1% of the mean energy or gap), though a shallow carrier's can move by 0.2. In that functional VASP repeated 49 formation energies to 0.02 eV on average (0.7% of their mean size), and 99 levels to under 0.01 eV (0.3% of the gap). In 59 cases from across this kind, a search with three times the starts found an HSE06 state that was over 0.1 eV lower (4% of a typical gap) at 10 of 195 charges, by up to 0.85 eV, though at none in a Mo or W dichalcogenide.", "definitions": "A defect counts as named while its guests stay near their sites and no other atom leaves its own by most of a bond. Other defects of the same atoms, such as swaps, weren't searched in full. Charge transition levels are thermodynamic, between the lowest shapes and spins found at each charge, and include the weakly screened energy of charging a sheet in vacuum. Of the band gaps, only the screened hybrid's and G₀W₀'s have that energy too, so a level just beyond another method's edge (a negative depth) can be inside a free sheet's gap. The screened hybrid's depths can be a few tenths of an eV too large, as its gap is mostly wider than G₀W₀'s and lacks spin–orbit coupling. A substrate or a dielectric would narrow the gap, and make donors and acceptors shallower. A carrier spreads over the cell if its mean weight on the outer half of the atoms is over 60% of that on all. A charge that is only such a carrier isn't counted, and a method that doesn't hold a charge has no value for its levels. A defect that is positive at mid-gap acts as a donor, and one that is negative as an acceptor, while a neutral one may still be a deep trap. There two charges are given where a level lies within 0.1 eV, and a neutral defect's spread carrier counts as given up. The screening length is 2π times the in-plane polarisability. One-electron levels are Kohn–Sham eigenvalues above that method's valence band, aligned by the far atoms with no charge correction. They're among the ten bands on either side of the last filled one, less those that spread over the cell. Without spin or spin–orbit coupling each holds two electrons. HSE06's solid reservoirs have r²SCAN+rVV10's cells, which are scaled to its own minimum unless they hold layers, chains or molecules. In a limit that is rich in one of the host's elements, the monolayer sets the other's, and no further compound is considered. A method in which the monolayer is unstable against its elements has no such limits. Heights count from the bent sheet, and nearest atoms are in Å from the defect's middle, with z along the normal. Moments are Hirshfeld's. A small v is a vacancy.", "notes": ["At the charge +2, r²SCAN+rVV10 didn't hold a further hole at the defect.", "At the charge -2, r²SCAN+rVV10 didn't hold a further electron at the defect.", "In HSE06 the charge -1 is stable over less than 0.15 eV, which is within the method's error."], "host_values": {"lattice_constants_Å": {"HSE06": [3.66], "r²SCAN+rVV10": [3.655], "rev-vdW-DF2": [3.683]}, "bonds_in_HSE06_Å": {"Sn–S": [2.56]}, "band_gap_eV": {"HSE06": 2.52, "screened hybrid": 3.58, "r²SCAN+rVV10": 1.95, "rev-vdW-DF2": 1.48, "r²SCAN+rVV10 with spin–orbit coupling": 1.96, "G₀W₀ from r²SCAN, on HSE06's structure": 3.38}, "valence_band_from_the_vacuum_eV": {"HSE06": -7.44, "screened hybrid": -8.03, "r²SCAN+rVV10": -7.11, "rev-vdW-DF2": -6.95, "r²SCAN+rVV10 with spin–orbit coupling": -7.11}, "static_screening_length_in_r²SCAN+rVV10_Å": 46.2, "carriers_trapped_by_the_perfect_sheet": {"about": "In the same cells and methods, the sheet with no defect was searched for a pair of holes or of electrons that traps itself, from joined atoms and broken bonds, and in HSE06 for a single carrier, from a few distortions. A positive depth means that they are lower trapped than in the band, and a negative one that the state is metastable. No barrier to trapping was calculated, and none of this was checked against a measurement.", "states": [{"carriers": "two holes", "structure_in_HSE06": "Of the host's atoms, these have drawn together: S–S from 3.66 to 2.11 Å. Of the host's atoms, these have drawn apart: S–Sn from 2.56 to 3.73 Å and S–Sn from 2.56 to 3.74 Å. The sheet bends by 0.2 Å across the cell.", "transition": "(+2/0)", "above_the_valence_band_eV": {"HSE06": 0.08, "screened hybrid": 0.51, "r²SCAN+rVV10": -0.37}}]}, "formation_energy_eV_per_formula_unit": {"HSE06": -1.36, "r²SCAN+rVV10": -1.38, "rev-vdW-DF2": -1.11}}, "formation_energy_when_neutral_eV": {"from H₂ gas": {"HSE06": 0.93, "r²SCAN+rVV10": 0.88, "rev-vdW-DF2": 0.63}}, "energy_released_as_the_free_neutral_atom_joins_the_sheet_eV": {"HSE06": 1.34, "r²SCAN+rVV10": 1.45, "rev-vdW-DF2": 1.8}, "charge_with_the_Fermi_level_at_mid_gap": {"HSE06": "+1", "screened hybrid": "+1", "r²SCAN+rVV10": "+1", "rev-vdW-DF2": "+1"}, "charges_stable_within_the_gap": {"HSE06": [1, 0, -1], "screened hybrid": [1, 0, -1]}, "charge_transition_levels": [{"transition": "(+1/0)", "from_the_vacuum_eV": {"HSE06": -5.5, "screened hybrid": -5.56, "r²SCAN+rVV10": -5.62, "rev-vdW-DF2": -5.86, "r²SCAN+rVV10 with spin–orbit coupling": -5.62}, "above_the_valence_band_eV": {"HSE06": 1.95, "screened hybrid": 2.46, "r²SCAN+rVV10": 1.49, "rev-vdW-DF2": 1.08, "r²SCAN+rVV10 with spin–orbit coupling": 1.5}, "below_the_conduction_band_eV": {"HSE06": 0.58, "screened hybrid": 1.12, "r²SCAN+rVV10": 0.46, "rev-vdW-DF2": 0.4, "r²SCAN+rVV10 with spin–orbit coupling": 0.46}}, {"transition": "(0/-1)", "from_the_vacuum_eV": {"HSE06": -5.03, "screened hybrid": -5.02, "r²SCAN+rVV10": -5.07, "rev-vdW-DF2": -5.34, "r²SCAN+rVV10 with spin–orbit coupling": -5.06}, "above_the_valence_band_eV": {"HSE06": 2.42, "screened hybrid": 3.0, "r²SCAN+rVV10": 2.05, "rev-vdW-DF2": 1.6, "r²SCAN+rVV10 with spin–orbit coupling": 2.05}, "below_the_conduction_band_eV": {"HSE06": 0.11, "screened hybrid": 0.58, "r²SCAN+rVV10": -0.09, "rev-vdW-DF2": -0.12, "r²SCAN+rVV10 with spin–orbit coupling": -0.09}}], "agreement_of_the_methods": "HSE06, r²SCAN+rVV10 and rev-vdW-DF2 agree on the sign of the formation energy from the elements, and span 0.30 eV, or 32% of the largest. HSE06, screened hybrid, r²SCAN+rVV10 and rev-vdW-DF2 agree on its charge at mid-gap. From the vacuum, the 4 functionals' (+1/0) levels span 0.36 eV, or 14% of HSE06's gap. From the vacuum, the 4 functionals' (0/-1) levels span 0.32 eV, or 13% of HSE06's gap.", "states": [{"charge": 1, "method": "HSE06", "net_spin_μB": 0, "structure": "One H lies 1.17 Å beyond the sheet's outer plane of atoms, leaning from its nearest atom, with 1 S at 1.35 Å. Of the host's atoms, these have drawn apart: S–Sn from 2.56 to 3.11 Å.", "Bader_charges_e": ["H +0.07"], "one_electron_levels_in_the_gap_eV": {"HSE06": [], "r²SCAN+rVV10 with spin–orbit coupling": []}, "charge_correction_eV": 0.63, "nearest_atoms": ["H 0.00 0.00 2.66", "S -0.73 0.42 1.61", "S 1.03 -2.73 1.51", "S 2.88 0.47 1.51", "Sn -0.78 -1.72 0.06", "Sn 1.10 1.54 0.06", "S -2.65 -2.68 1.48", "S 1.00 3.64 1.48"], "next_states_found": [{"higher_by_eV": {"HSE06": 0.01}, "net_spin_μB": 0, "structure": "One H lies 1.34 Å beyond the sheet's outer plane of atoms, in line with a site of S along the normal, with 1 S at 1.35 Å."}, {"higher_by_eV": {"HSE06": 0.12}, "net_spin_μB": 0, "structure": "One H lies 0.50 Å beyond the sheet's outer plane of atoms, leaning from its nearest atom, with 1 S at 1.35 Å. Of the host's atoms, these have drawn apart: S–Sn from 2.56 to 3.56 Å. The sheet bends by 0.2 Å across the cell."}]}, {"charge": 0, "method": "HSE06", "net_spin_μB": 1, "structure": "One H lies 0.90 Å beyond the sheet's outer plane of atoms, leaning from its nearest atom, with 1 S at 1.36 Å.", "largest_moments_μB": ["Sn 0.24", "S 0.12", "S 0.12", "S 0.11", "S 0.11"], "Bader_charges_e": ["H +0.05"], "one_electron_levels_in_the_gap_eV": {"HSE06": ["1.75: up, filled, 65% on S, 32% on Sn"], "r²SCAN+rVV10 with spin–orbit coupling": ["1.58: filled"]}, "nearest_atoms": ["H 0.00 0.00 2.39", "S -1.00 0.58 1.67", "S 2.54 0.67 1.47", "S 0.69 -2.53 1.47", "Sn 0.72 1.76 0.03", "Sn -1.16 -1.50 0.03", "Sn 2.51 -1.45 0.01", "S 0.65 -0.38 -1.38"], "next_states_found": [{"higher_by_eV": {"HSE06": 0.16}, "net_spin_μB": 1, "structure": "One H lies 1.33 Å beyond the sheet's outer plane of atoms, in line with a site of S along the normal, with 1 S at 1.35 Å."}]}, {"charge": -1, "method": "HSE06", "net_spin_μB": 0, "structure": "One H lies 0.74 Å beyond the sheet's outer plane of atoms, leaning from its nearest atom, with 1 S at 1.37 Å.", "Bader_charges_e": ["H +0.02"], "one_electron_levels_in_the_gap_eV": {"HSE06": ["0.15: filled, 93% on S, 7% on Sn", "1.62: filled, 65% on S, 32% on Sn"], "r²SCAN+rVV10 with spin–orbit coupling": ["1.54 (×2): filled"]}, "charge_correction_eV": 0.58, "nearest_atoms": ["H 0.00 0.00 2.24", "S -1.10 0.64 1.73", "S 0.49 -2.42 1.44", "S 2.34 0.79 1.44", "Sn -1.40 -1.37 0.03", "Sn 0.48 1.90 0.03", "Sn 2.28 -1.32 -0.03", "S 0.43 -0.24 -1.40"], "next_states_found": [{"higher_by_eV": {"HSE06": 0.25}, "net_spin_μB": 0, "structure": "One H lies 0.47 Å beyond the sheet's outer plane of atoms, leaning from its nearest atom, with 1 S at 1.35 Å. Of the host's atoms, these have drawn apart: S–Sn from 2.56 to 3.34 Å."}]}], "lowest_neutral_shapes_of_the_search": [{"method": "r²SCAN+rVV10, roughly, in the small cell", "above_the_lowest_eV": 0.0, "net_spin_μB": 1, "structure": "One H lies 0.89 Å beyond the sheet's outer plane of atoms, leaning from its nearest atom, with 1 S at 1.36 Å."}, {"method": "r²SCAN+rVV10, roughly, in the small cell", "above_the_lowest_eV": 0.21, "net_spin_μB": 1, "structure": "One H lies 0.49 Å beyond the sheet's outer plane of atoms, leaning from its nearest atom, with 1 S at 1.35 Å. Of the host's atoms, these have drawn apart: S–Sn from 2.57 to 3.38 Å."}], "run_times": ["r²SCAN+rVV10 single point in our DFT code (36 atoms): 12 s on 4 vCPUs (AMD EPYC).", "r²SCAN+rVV10 rough relaxations of the search, up to eight in turn, in our DFT code, 17 runs (37 atoms): 67 to 2,030 s each on 4 vCPUs (AMD EPYC, Intel Xeon).", "relaxations with a learned potential, and not DFT (37 atoms): 10 s on one shared H100.", "relaxations with the learned potential PET-MAD, and not DFT (37 atoms): 73 s on 16 vCPUs (Intel Xeon).", "r²SCAN+rVV10 single point in our DFT code, 5 runs (108 to 109 atoms): 35 to 95 s each on 16 vCPUs (AMD EPYC).", "r²SCAN+rVV10 relaxation in our DFT code, 16 runs (109 atoms): 81 to 706 s each on 16 vCPUs (AMD EPYC, Intel Xeon).", "HSE06 single point in our DFT code (108 atoms): 15 s on one H200.", "HSE06 relaxation in our DFT code, 7 runs (109 atoms): 13 to 23 s each on one H200.", "HSE06 relaxation in our DFT code, 3 runs (109 atoms): 18 to 20 s each on one H100.", "HSE06 search for a lower electronic state in our DFT code, 2 runs (109 atoms): 39 to 41 s each on one H200.", "HSE06 search for a lower electronic state in our DFT code (109 atoms): 1,299 s on 16 vCPUs (AMD EPYC).", "r²SCAN+rVV10 search for a lower electronic state in our DFT code, 5 runs (109 atoms): 99 to 461 s each on 16 vCPUs (AMD EPYC, AMD EPYC 9R45, Intel Xeon).", "screened hybrid single point in our DFT code (108 atoms): 28 s on one H200.", "screened hybrid single point with a search for a lower electronic state in our DFT code, 2 runs (109 atoms): 42 to 100 s each on one H200.", "rev-vdW-DF2 single point in our DFT code (108 atoms): 37 s on 16 vCPUs (AMD EPYC).", "rev-vdW-DF2 relaxation with a search for a lower electronic state in our DFT code, 3 runs (109 atoms): 112 to 253 s each on 16 vCPUs (AMD EPYC).", "r²SCAN+rVV10 spin–orbit single point in our DFT code (108 atoms): 14 s on one H200.", "r²SCAN+rVV10 spin–orbit single point with a search for a lower electronic state in our DFT code, 2 runs (109 atoms): 12 to 13 s each on one H100.", "HSE06 search for a lower electronic state in our DFT code (109 atoms): 34 s on one H100.", "screened hybrid single point with a search for a lower electronic state in our DFT code, in which at least one calculation stopped for want of memory (109 atoms): 873 s on 16 vCPUs (AMD EPYC).", "r²SCAN+rVV10 spin–orbit single point with a search for a lower electronic state in our DFT code (109 atoms): 392 s on 32 vCPUs (AMD EPYC).", "screened hybrid single point with a search for a lower electronic state in our DFT code (109 atoms): 52 s on one H100."]}